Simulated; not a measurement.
{"formula": "Sr6SnO8", "space_group": "Fm-3m", "property": "dielectric response", "method": {"name": "r²SCAN perturbation theory, at 0 K", "program": "dft", "known_error": "In our tests against measurements, in r²SCAN, electronic permittivities of main-group and closed-shell compounds were typically 4% too high (65 crystals), and static ones under 20 were 4% off (85, mostly measured at room temperature)."}, "notes": ["The indices and the reflectance, at normal incidence, hold well below the gap and above the vibrations, and the polarisability is by Clausius and Mossotti's relation.", "Tensors have x along a and y in the plane of a and b, and a Born tensor is that of the atom at its site's listed position, with a row for each direction of the field. An element's sites are numbered in the structure's order.", "The listed frequencies are harmonic, at Γ and transverse, with each degenerate set given once. Stability away from Γ wasn't calculated.", "The values leave out spin–orbit coupling.", "The remaining notes are on the crystal's structure and ground state.", "The gap in r²SCAN is typically 20 to 30% too narrow, by our tests."], "structure": {"cell": {"a": 10.135}, "sites": [["Sr", "24d", 0, 0.25, 0.25], ["Sn", "4a", 0, 0, 0], ["O", "8c", 0.25, 0.25, 0.25], ["O", "24e", 0.2105, 0, 0]], "relaxed_in": "r²SCAN", "starting_structure": "a calculated one, made by putting other elements into a structure from the Materials Project or the Crystallography Open Database and relaxing it with the learned potential PET-OMat"}, "values": {"static_permittivity": 12.1, "electronic_permittivity": 3.35, "ionic_permittivity": 8.74, "refractive_index": 1.83, "principal_refractive_indices": [1.829, 1.829, 1.829], "birefringence": 0.0, "reflectance_below_the_gap": 0.086, "electronic_polarisability_Å3_per_formula_unit": 27.3, "static_permittivity_tensor": [[12.1, 0, 0], [0, 12.1, 0], [0, 0, 12.1]], "electronic_permittivity_tensor": [[3.35, 0, 0], [0, 3.35, 0], [0, 0, 3.35]], "born_charges_e": [{"site": "Sr", "mean": 2.4, "tensor": [[2.49, 0, 0], [0, 2.36, 0.66], [0, 0.66, 2.36]]}, {"site": "Sn", "mean": 3.63}, {"site": "O1", "mean": -2.38}, {"site": "O2", "mean": -2.22, "tensor": [[-2.26, 0, 0], [0, -2.19, 0], [0, 0, -2.19]]}], "infrared_active_frequencies_cm-1": [130, 178, 208, 277, 335, 409], "permittivity_that_each_adds": [0.62, 0.41, 2.74, 3.49, 1.38, 0.1], "other_optical_frequencies_cm-1": [74, 119, 125, 247, 282, 288, 327, 335, 459, 505], "highest_polar_longitudinal_frequency_cm-1": 509}, "ground_state": {"method": "r²SCAN", "program": "dft", "energy_above_hull_meV_per_atom": 31, "magnetic_order": "none"}, "notes_on_the_results": {"notes": ["Of the 8.74 that the ions add to the mean permittivity, 3.49 comes from the vibration at 277 cm⁻¹ (kinetic energy 88% O), 2.74 from that at 208 cm⁻¹ (75% Sr and 17% O) and 1.38 from that at 335 cm⁻¹ (68% O and 26% Sn). The lowest vibration that adds 0.1 or more is at 130 cm⁻¹ (46% Sr and 45% Sn), and adds 0.62. The polar vibrations' mean frequency, weighted by what each adds and taken over inverse squares, is 226 cm⁻¹.", "The lowest optical vibration's kinetic energy is 99% Sr, and the highest one's 100% O.", "The structure's symmetry forbids piezoelectricity."]}, "run_times": {"this_property": ["r²SCAN DFPT Γ-point phonons, permittivity and Born charges with their ground state (15 atoms, 4×4×4 k-mesh, 4×4×4 k-mesh for the field's response in a reduced basis): 4.0 min on 16 vCPUs (Intel Xeon)."]}}